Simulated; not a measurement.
{"formula": "YMg2MnH8", "space_group": "P-3m1", "property": "effective masses", "method": {"name": "r²SCAN without spin–orbit coupling or phonons, as the bare bands' conductivity masses, averaged over each edge's carriers at 300 K", "program": "The DFT code and BoltzTraP2 26.3.1", "known_error": "We have no test on the edges of a gap that may lie between d levels, whose masses depend strongly on the functional."}, "notes": ["A carrier's mass is the harmonic mean over directions.", "The distance to the next band is the least at one k-point, among the states within 0.1 eV of the edge.", "The remaining notes are on the crystal's structure and ground state.", "The gap in r²SCAN is typically 20 to 30% too narrow, by our tests."], "caution": "Some of these results are doubtful; see the notes after them.", "structure": {"cell": {"a": 4.477, "c": 5.85}, "sites": [["Y", "1a", 0, 0, 0], ["Mg", "2d", "1/3", "2/3", 0.3795], ["Mn", "1b", 0, 0, 0.5], ["H", "2d", "1/3", "2/3", 0.044], ["H", "6i", 0.1647, 0.8353, 0.6675]], "relaxed_in": "r²SCAN", "starting_structure": "a calculated one from the Alexandria database"}, "values": {"electron_mass_mₑ": 0.66, "electron_masses_by_direction_mₑ": {"in the ab plane": 0.53, "along c": 1.2}, "electron_density_of_states_mass_mₑ": 1.1, "effective_density_of_conduction_states_at_300_K_per_cm3": 3e+19, "conduction_bottom_at": "A", "distance_to_the_next_conduction_band_eV": 0.0, "hole_mass_mₑ": 2.9, "hole_masses_by_direction_mₑ": {"in the ab plane": 4.3, "along c": 1.7}, "hole_density_of_states_mass_mₑ": 11, "effective_density_of_valence_states_at_300_K_per_cm3": 9.7e+20, "valence_top_at": "L", "distance_to_the_next_valence_band_eV": 0.01}, "ground_state": {"method": "r²SCAN", "program": "dft", "energy_above_hull_meV_per_atom": 17, "magnetic_order": "none"}, "notes_on_the_results": {"notes": ["Two bands meet at the conduction bottom, to within 5 meV.", "The gap of these bands, 1.25 eV, is well under HSE06's with spin–orbit coupling, 2.18, but HSE06 can overstate the gaps of such compounds, so either may be the nearer."]}, "run_times": {"this_property": ["r²SCAN single point with band energies, 2 runs (12 atoms, 100 k-points): 6 s (bands at 62 k-points) and 15 s (bands at 128 k-points) on 4 vCPUs (Intel Xeon).", "r²SCAN single point with band energies, 4 runs (12 atoms, 100 k-points): from 5 s (bands at 283 k-points) to 9 s (bands at 320 k-points) on 16 vCPUs (Intel Xeon), summing to 27 s.", "BoltzTraP2, band interpolation and Boltzmann transport (12 atoms, 5 bands, 685 irreducible k-points): 41 s on 4 vCPUs (AMD EPYC).", "Together these used 11 vCPU-minutes."]}}